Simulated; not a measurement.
{"formula": "GaRuO4", "space_group": "P2_1/c", "property": "electric field gradients and quadrupole couplings", "method": {"name": "r²SCAN", "program": "dft", "known_error": "In our tests on 74 crystals, none a known magnet or with a U, 83 quadrupole couplings lay typically 10% from the measured ones, but small ones can be far off, and in four salts with nearly degenerate d orbitals Fe's Mössbauer splittings were mostly 1.6 to 3 times too large."}, "notes": ["The gradients are for atoms at rest. Vzz is the tensor's principal value of largest size. A coupling is the size of eQVzz/h, for the isotope's tabulated quadrupole moment Q (Stone, IAEA, INDC(NDS)-0833, 2021). A site's number counts its element's sites in the structure's order.", "The gradients are those of the magnetic state, whose order, uneven filling of the orbitals or slight distortion can give a site a gradient or an asymmetry that the structure's symmetry forbids. Where it makes a site's atoms differ, the largest is given. An NQR line leaves out the hyperfine field of that order, which would split it.", "The remaining notes are on the crystal's structure and ground state.", "r²SCAN can choose the wrong magnetic order, or give one to a crystal that really has none."], "caution": "Some of these results are doubtful; see the notes after them.", "structure": {"cell": {"a": 5.458, "b": 4.538, "c": 5.451, "beta": 113.33}, "sites": [["Ga", "2a", 0, 0, 0], ["Ru", "2d", 0.5, 0, 0.5], ["O", "4e", 0.1586, 0.193, 0.3537], ["O", "4e", 0.3502, 0.7015, 0.6594]], "relaxed_in": "r²SCAN", "starting_structure": "a calculated one from the Alexandria database"}, "values": {"sites": {"Ga": {"Vzz_1e21_V_per_m2": 2.38, "asymmetry": 0.34, "Vzz_axis": "at 89° to its shortest bond (to O)", "isotope": "69Ga", "quadrupole_coupling_size_MHz": 9.85, "highest_NQR_line_MHz": 5.02}, "Ru": {"Vzz_1e21_V_per_m2": -5.68, "asymmetry": 0.75, "isotope": "101Ru", "quadrupole_coupling_size_MHz": 63.2, "highest_NQR_line_MHz": 17.4}, "O1": {"Vzz_1e21_V_per_m2": -8.15, "asymmetry": 0.35, "isotope": "17O", "quadrupole_coupling_size_MHz": 5.05, "highest_NQR_line_MHz": 1.48}, "O2": {"Vzz_1e21_V_per_m2": -7.51, "asymmetry": 0.83, "isotope": "17O", "quadrupole_coupling_size_MHz": 4.65, "highest_NQR_line_MHz": 1.26}}}, "ground_state": {"method": "r²SCAN", "program": "dft", "energy_above_hull_meV_per_atom": 5, "magnetic_order": "antiferromagnetic"}, "notes_on_the_results": {"notes": ["By Löwdin's projections, Ga's p orbital along the axis of Vzz holds 0.41 electrons, and the two across it 0.44 each on average. These counts move charge from anions to cations, so they compare only between sites with like neighbours, and to about 0.03 electron. So small an imbalance says little about the gradient.", "Where the asymmetry is near 1, Vzz's sign and axis say little.", "The remaining notes are on the crystal's structure and ground state.", "Without a U, the gap in r²SCAN of a compound with moments on an open d shell can be several times too narrow.", "The ground state leaves out spin–orbit coupling, which is strong on Ru, and can change or remove the moments, and with them the order and any gap."]}, "run_times": {"this_property": ["r²SCAN single point with electric field gradients (24 atoms, 168 k-points, spin-polarised): 48 s on 16 vCPUs (Intel Xeon).", "r²SCAN single point (24 atoms, 168 k-points, spin-polarised): 38 s on 16 vCPUs (AMD EPYC).", "Together these used 23 vCPU-minutes."]}}